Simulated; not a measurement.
{"formula": "SrMoO4", "space_group": "I4_1/a", "property": "vacancy", "of": {"defect": "Sr vacancy", "charge": 0}, "method": {"name": "r²SCAN supercell, relaxed in a fixed cell", "program": "dft", "known_error": "In 25 pure metals the vacancy's energy was 0.3 eV from the measured one on average and up to 1.1 eV off, and five vacancies other than O's in compounds with a gap were 0.2 to 1.1 eV too low; no alloy or metallic compound was checked, and of magnetic compounds only two oxides, whose O vacancies were 0.3 and 0.9 eV too high."}, "notes": ["It is in a supercell of 60 atoms that repeats every 10.4 Å.", "In the compound the chemical potential of Sr is at most its element's, and wherever it is lower, the vacancy costs less by as much.", "Only the neutral defect was calculated, though in a crystal with a gap a charged one may cost less.", "The remaining notes are on the crystal's structure and ground state.", "In a wide-gap oxide of Ti, V, Nb, Ta, Mo or W, the gap in r²SCAN is typically 0 to 15% below the measured edge of absorption, by our tests."], "caution": "Some of these results are doubtful; see the notes after them.", "values": {"formation_energy_with_its_atom_put_in_its_element_eV": 11.55, "element_as": "fcc Sr (space group Fm-3m, ferromagnetic in r²SCAN, unlike the real metal; the moments lower that metal by about 8 meV per Sr atom)", "change_of_net_moment_muB": 0.0}, "structure": {"origin_choice": 2, "cell": {"a": 5.411, "c": 11.984}, "sites": [["Sr", "4a", 0, 0.25, 0.125], ["Mo", "4b", 0, 0.25, 0.625], ["O", "16f", 0.1379, 0.0137, 0.7065]], "relaxed_in": "r²SCAN", "starting_structure": "a measured one from the Crystallography Open Database"}, "ground_state": {"method": "r²SCAN", "program": "dft", "energy_above_hull_meV_per_atom": 0, "magnetic_order": "none"}, "notes_on_the_results": {"notes": ["With no atom moved, it would take 12.66 eV in a run without spin, and perhaps far less with spin.", "Relaxing moves the nearest atoms: 8 O by between 0.13 Å inwards and 0.19 Å outwards. That counts only the distance from the site, and the whole move is up to 1.12 Å. The distances that shorten by 0.4 Å or more, to under 3.6 Å, are 1 Mo–O from 3.09 to 2.33 Å, 1 O–O from 2.90 to 1.44 Å, 2 Mo–O from 3.09 to 2.65 Å, 1 O–Sr from 3.86 to 3.41 Å, 1 Mo–O from 4.20 to 3.01 Å, 1 O–O from 3.12 to 2.66 Å and 2 more, which may include new bonds.", "The crystal's gap in r²SCAN is 4.16 eV, and the vacancy leaves 2.0 empty states in it, about 2.8 eV above the valence band, and 6.0 empty states in it, about 3.5 eV above the valence band.", "One Sr lies 6.8 Å away, about as far as the supercell reaches, yet its bond to one O, which is 4.5 Å from the defect, goes from 2.58 to 2.82 Å. So the distortion may be that of the defect and its copies together, and a lone one's may differ. A learned potential (PET-OMat) gave DFT its first guess, and found no other low minimum by pushing the atoms around this vacancy. Four further starting structures for DFT had a new bond between two of the vacancy's anions. One of those gave the lowest form. Also relaxed: the same site from a starting structure with bonded anions, 0.41 eV higher (its largest move is O's 1.19 Å and its shortest new contact is O–O at 1.43 Å); the same site from a starting structure with bonded anions, 0.46 eV higher (its largest move is O's 0.91 Å, its shortest new contact is O–O at 1.44 Å and its highest filled level lies about 0.5 eV above the valence band); the same site from its first guess, 0.51 eV higher (its largest move is O's 0.21 Å); the same site from a starting structure with bonded anions, 1.32 eV higher.", "The remaining notes are on the crystal's structure and ground state.", "Learned potentials relaxed some other structures of this formula and put them higher, and DFT didn't calculate them, so one may still be lower."]}, "run_times": {"this_property": ["The learned potential PET-OMat, relaxations of a supercell with a vacancy (59 atoms, 1 defect position): 48 s on 16 vCPUs (Intel Xeon).", "r²SCAN relaxation in a fixed cell, 7 runs (2×2×2 k-mesh): from 23 s (59 atoms, 5 steps) to 65 s (59 atoms, 11 steps) on 16 vCPUs (AMD EPYC), summing to 5.1 min.", "r²SCAN single point, 11 runs (59 atoms): from 24 s (2×2×2 k-mesh, spin-polarised) to 41 s (3×3×3 k-mesh) on 16 vCPUs (AMD EPYC), summing to 5.3 min.", "r²SCAN single point, 3 runs: from 8 s (12 atoms, 40 k-points) to 31 s (59 atoms, 2×2×2 k-mesh) on 4 vCPUs (AMD EPYC), summing to 47 s.", "Together these used 3.0 vCPU-hours.", "Its runs, timed or not, include those on the perfect crystal, but not any shared ones behind its element's energy."]}}